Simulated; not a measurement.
{"formula": "SrMoO4", "space_group": "I4_1/a", "property": "the optical frequencies, with the atoms that move in each", "method": {"name": "lattice dynamics at Γ, starting from the crystal as relaxed in BEEF-vdW", "program": "VASP 6.6.1", "run_in": "BEEF-vdW", "as_run": ["VASP calculated the vibrations at Γ from displacements in BEEF-vdW, for the relaxed crystal."], "in_general": "The harmonic frequencies at the zone centre of the primitive cell are calculated in the ground state's own method and magnetic order, for a metal or an insulator. They leave out the longitudinal shift, anharmonicity and the rest of the zone, so they can't show that a crystal is stable. Against 15 or more crystals' measurements, r²SCAN's and HSE06's highest frequency was typically 2 or 3% off, more if soft. Our DFT code gives the force constants, or VASP the forces on displaced atoms, from which our own scripts take them. The scripts impose the crystal's symmetry and the acoustic sum rule, and find the modes."}, "notes": ["VASP calculated the vibrations at Γ from displacements in BEEF-vdW, for the relaxed crystal."], "structure": {"origin_choice": 2, "cell": {"a": 5.493, "c": 12.309}, "sites": [["Sr", "4a", 0, 0.25, 0.125], ["Mo", "4b", 0, 0.25, 0.625], ["O", "16f", 0.1316, 0.0123, 0.7047]], "relaxed_in": "BEEF-vdW", "starting_structure": "a measured one from the Crystallography Open Database"}, "values": {"lowest_optical_vibration_at_Γ_in_cm⁻¹": 97, "highest_vibration_at_Γ_without_the_longitudinal_shift_in_cm⁻¹": 862}, "notes_on_the_results": {"notes": ["Optical vibrations at Γ in cm⁻¹, each with the element that has the largest share of its kinetic energy: 97 (63% Mo), 105 (×2, 71% Sr), 122 (×2, 49% O), 124 (×2, 42% Mo), 130 (64% Sr), 139 (85% Sr), 146 (×2, 64% O), 173 (100% O), 212 (×2, 89% O), 231 (100% O), 267 (85% O), 307 (×2, 83% O), 311 (100% O), 314 (99% O), 357 (94% O), 366 (×2, 90% O), 376 (100% O), 382 (98% O), 762 (81% O), 767 (×2, 78% O), 776 (×2, 78% O), 815 (78% O), 860 (100% O), 862 (100% O). In a polar crystal these are the transverse frequencies.", "Each element's frequency in cm⁻¹, if one of its atoms moved in every primitive cell, all in step, with the other atoms held, as a root mean square over sites and directions: Sr 116, Mo 387 and O 483. The root mean square of all the frequencies at Γ, with the three acoustic ones as zero, is 428 cm⁻¹."]}, "run_times": {"this_calculation": ["VASP, BEEF-vdW forces in one displaced cell for Γ phonons, 10 runs (12 atoms, 75 k-points): 2.1 to 4.8 min each on 16 vCPUs, summing to 37 min."]}}